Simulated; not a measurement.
{"fragment": "CH3N(CH2)CH3", "formula": "C3H8N", "face": "NiAl(100)", "about": "Part of a network of reactions for the thermal atomic layer deposition of NiAl on itself. The slab was cut from the crystal at rev-vdW-DF2's lattice (a = 2.881 Å), and is 8.6 Å thick, with its lowest 57% of atoms held and Al outermost. In rev-vdW-DF2 its surface energy is 26% above that of the lowest face that was tried, (110), at chemical potentials midway between those of the film's equilibria with its two neighbouring solids. In rev-vdW-DF2's tests of this slab with Cl, CO and an adatom, a finer k-mesh than the energies' moved an energy of adsorption by up to 0.02 eV (1.4%), a wider cell (where the site was the same) by 0.007 eV (0.4%), and more held layers by 0.03 eV (1.9%), where the percentages are of those energies' mean size.", "method": "Plane-wave PAW DFT. rev-vdW-DF2 made the structures and vibrations, from starts that learned potentials proposed, and r²SCAN+rVV10, optB88-vdW and RPBE are single points on those structures. optB88-vdW is close kin to rev-vdW-DF2, so their agreement shows little, and RPBE has no dispersion, so it binds large fragments too weakly. A star marks what is adsorbed. Each fragment is alone in its cell on a clean face, where a film that grows is crowded and rough. Energies are electronic, with no zero-point energy unless they say so. The slab is Al48Ni36, with its lowest 48 atoms held, in a cell of 1.00 nm² by 25 Å, with a dipole correction. Its k-mesh is 2×2 shifted for structures and 3×3 shifted for energies, which are extrapolated from a Gaussian smearing of 0.2 eV. Each energy had a search for lower electronic states. rev-vdW-DF2's also tested for a magnet, and the other methods have spin only where it found one. Free molecules and solids were relaxed in rev-vdW-DF2 too, in cells and meshes of their own, and each method has one cutoff for them and the slab. Atoms count as bonded within 1.22 times the sum of their covalent radii plus 0.1 Å, and hollows of different stacking aren't told apart. Wavenumbers are with the slab held still, so by the reduced mass the stretch of a bond to one of its atoms is too low, by up to about half where that atom is much the lighter.", "search": "The learned potential PET-MAD relaxed 112 starts, which were made by docking it at random sites. It then tried 64 changes to the lowest. Another learned potential relaxed 144 more starts. DFT relaxed 3 of the proposed structures.", "known_errors": ["Against 9 binding energies of H, O and small molecules on Ru, Rh and Ir, derived from measurements, the mean absolute error was 0.33 eV (29% of the mean size) in rev-vdW-DF2, 0.49 (43%) in r²SCAN+rVV10, 0.33 (29%) in optB88-vdW and 0.29 (25%) in RPBE. In rev-vdW-DF2, all of them were too strong. RPBE's error is mostly that of NH₃ and two alkanes, which it binds too weakly or not at all. In rev-vdW-DF2, 7 differences between them of over 0.2 eV (0.61 on average) were 25% off, and 100% had the right sign. So rev-vdW-DF2 missed our pass mark (0.2 eV and 25%, with differences under 50% off and 85% right in sign). Trends between faces are barely tested. No measured case had a halogen, a precursor or a large ligand, or was on Mo or a compound.", "A random 75 early fragments were searched again, about three times as hard and from another seed. In rev-vdW-DF2 that found a state over 0.1 eV lower (3% of a mean formation energy) in 6 of them, by at most 0.8 eV. The larger ones among them had had about 50 to 65 starts on PET-MAD, where later ones have 112."], "formation_energy_eV": {"reaction": "3 CH4(g) + NH3(g) → CH3N(CH2)CH3* + 3.5 H2(g)", "rev-vdW-DF2": 1.25, "r²SCAN+rVV10": 1.46, "optB88-vdW": 1.15, "RPBE": 2.68, "range": "1.53 eV, 94% of their mean size (0.31 eV without RPBE)", "signs": "agree"}, "in_rev-vdW-DF2": {"bonded": "C to 1 Al; N to 1 Al", "bonds_to_the_slab_Å": {"C1–Al(s)": [2.05], "N4–Al(s)": [2.1]}, "own_bonds_Å": {"C1–N4": 1.53, "N4–C5": 1.49, "N4–C9": 1.49}, "bader_charge_e": -0.88, "bader_charges_e": {"C1": -0.38, "N4": -1.12, "C5": 0.28, "C9": 0.28}, "work_function_eV": {"clean": 4.22, "with_it": 3.38}, "largest_move_of_a_slab_atom_Å": 0.15, "poses_and_their_eV_above_it_on_the_structures_mesh": [["C to 1 Al; N to 1 Al", 0.0], ["C to 1 Al; N to 1 Al", 0.91]], "structure_Å": "C1 0.00 0.00 2.08; H2 0.92 -0.18 2.64; H3 -0.56 0.78 2.61; N4 -0.84 -1.28 2.12; C5 -0.11 -2.35 2.86; H6 0.87 -2.51 2.39; H7 0.04 -2.04 3.90; H8 -0.68 -3.29 2.82; C9 -2.11 -1.04 2.86; H10 -2.73 -1.95 2.84; H11 -1.88 -0.77 3.91; H12 -2.65 -0.21 2.40; Al(s) 0.40 0.57 0.15; Al(s) -1.18 -1.79 0.11"}, "run_times": ["a search for a fragment's poses with the learned potential PET-MAD (96 atoms): 392 s on 16 vCPUs (AMD EPYC).", "relaxations with a learned potential, and not DFT (96 atoms): 19 s on one shared H100.", "rev-vdW-DF2 relaxation of a slab, 4 runs (84 to 96 atoms): 53 to 204 s each on 16 vCPUs (Intel Xeon).", "rev-vdW-DF2 single point on a slab, with a search for lower electronic states, 3 runs (84 to 96 atoms): 25 to 516 s each on 16 vCPUs (AMD EPYC, Intel Xeon).", "r²SCAN+rVV10 single point on a slab, with a search for lower electronic states, 2 runs (84 to 96 atoms): 131 to 214 s each on 16 vCPUs (AMD EPYC, Intel Xeon).", "optB88-vdW single point on a slab, with a search for lower electronic states, 2 runs (84 to 96 atoms): 37 to 52 s each on 16 vCPUs (AMD EPYC).", "RPBE single point on a slab, with a search for lower electronic states, 2 runs (84 to 96 atoms): 35 to 58 s each on 16 vCPUs (AMD EPYC, Intel Xeon).", "rev-vdW-DF2 force constants of an adsorbate by finite differences in the DFT code, 2 runs (96 atoms): 415 to 494 s each on 16 vCPUs (AMD EPYC)."]}